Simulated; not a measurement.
{"formula": "LaIn4SnS8", "space_group": "R3m", "property": "orbital make-up of the electronic states", "method": {"name": "r²SCAN+rVV10, with Löwdin's projections of the states", "program": "our DFT code", "known_error": "In our tests on 61 crystals, our DFT code and VASP agreed within 0.05 eV on a centre and 1 point on a share nine times in ten, but another choice of orbitals often changes a share by 10 to 60% of itself, and typically moves a centre by 0.1 eV, or by 0.3 for an early metal's d and 0.7 for a metal's p."}, "notes": ["Our DFT code projects the states on free atoms' orbitals, made orthogonal by Löwdin's method, and our own script averages over energy, so counts and shares are approximate.", "A shell's centre is the mean energy of the middle 80% of its filled states, over all its element's atoms, and its marks are the means around their 10% and 90% points. Its count includes its share of the bonds, so a formally empty shell has one too.", "Energies are from the Fermi level, and states are counted down to −12 eV, or −17 for La 5d, In 5s, In 5p, Sn 5s, Sn 5p and S 3p. A shell may have gaps between its marks, so its centre is a mean and needn't be a level. Weight in a distant band can pull a mark far out, and the centre too.", "Densities of states are of both spins, and are converged to about 5%, except beside narrow peaks and in dips. Those at the Fermi level are averaged over about 0.1 eV, so beside a steep edge they take in its tail.", "The rest of the states lies in shells that aren't named, such as most elements' outer s, or in no orbital, as between the atoms. Most metals' empty p shells aren't projected on, so their neighbours' counts and shares take in part of that weight.", "The d shell of La is wide enough to take in part of the neighbours' states, so its weight in the filled states and at the Fermi level can be too high.", "The f shell of La is empty in the free atom, so its count is mixed in from other states, and its weight in the filled states and at the Fermi level depends much on the projection.", "These states are calculated without spin–orbit coupling, which would split In 5p and Sn 5p."], "structure": {"cell": {"a": 7.696, "c": 21.282}, "sites": [["La", "3a", 0, 0, 0], ["In", "3a", 0, 0, 0.3744], ["In", "9b", 0.1671, 0.8329, 0.835], ["Sn", "3a", 0, 0, 0.6304], ["S", "3a", 0, 0, 0.2338], ["S", "3a", 0, 0, 0.7764], ["S", "9b", 0.159, 0.841, 0.0941], ["S", "9b", 0.1732, 0.8268, 0.5736]], "relaxed_in": "r²SCAN+rVV10", "starting_structure": "a calculated one from the Alexandria database"}, "values": {"filled_shells": {"La 5d": {"electrons_per_atom": 1.5, "centre_eV": null, "lower_mark_eV": null, "upper_mark_eV": -2.7}, "La 4f": {"electrons_per_atom": 0.2, "centre_eV": -2.78, "lower_mark_eV": -4.7, "upper_mark_eV": -1.9}, "In 5s": {"electrons_per_atom": 1.0, "centre_eV": -6.79, "lower_mark_eV": -12.8, "upper_mark_eV": -2.3}, "In 5p": {"electrons_per_atom": 1.5, "centre_eV": null, "lower_mark_eV": null, "upper_mark_eV": -2.9}, "Sn 5s": {"electrons_per_atom": 1.8, "centre_eV": -6.11, "lower_mark_eV": -10.3, "upper_mark_eV": -0.9}, "Sn 5p": {"electrons_per_atom": 1.7, "centre_eV": null, "lower_mark_eV": null, "upper_mark_eV": -1.8}, "S 3p": {"electrons_per_atom": 4.6, "centre_eV": -3.68, "lower_mark_eV": -6.3, "upper_mark_eV": -2.2}}, "states_at_the_fermi_level_per_eV_per_atom": 0.17, "mean_states_per_eV_per_atom_in_ranges_from_the_fermi_level": {"−1.5 to 0 eV": 0.13, "−0.3 to 0 eV": 0.13, "0 to 0.3 eV": 0.22, "0 to 1.5 eV": 0.31}, "shares_at_the_fermi_level_percent": {"In 5s": 35, "S 3p": 34, "In 5p": 15, "Sn 5p": 3, "La 5d": 3, "the rest": 9}, "states_at_the_fermi_level_per_eV_per_atom_of_its_element": {"La 5d": 0.063, "La 4f": 0.01, "In 5s": 0.2, "In 5p": 0.086, "Sn 5s": 0.008, "Sn 5p": 0.077, "S 3p": 0.097}}, "ground_state": {"method": "r²SCAN+rVV10", "program": "our DFT code", "energy_above_hull_meV_per_atom": 135, "magnetic_order": "none"}, "notes_on_the_results": {"notes": ["Part of La 5d lies far down, among the s bands, which pull its lower mark down to −13.4 eV, and can pull its centre too, which comes out at −5.07 eV, so neither is given as a value.", "Part of In 5p lies far down, among the s bands, which pull its lower mark down to −13.9 eV, and can pull its centre too, which comes out at −6.92 eV, so neither is given as a value.", "Part of Sn 5p lies far down, among the s bands, which pull its lower mark down to −12.5 eV, and can pull its centre too, which comes out at −4.79 eV, so neither is given as a value.", "Within 1.5 eV of the Fermi level the density of states, per eV and atom and averaged over about 0.1 eV, is highest (0.50) at +1.35 eV. Within 1.5 eV of the Fermi level it is lowest (0.068) at −0.45 eV."]}, "run_times": {"this_property": ["Our DFT code, r²SCAN+rVV10 single point with density of states (14 atoms, 6×6×6 k-mesh, 11×11×11 k-mesh for the density of states): 2.5 min on 16 vCPUs (Intel Xeon)."]}}